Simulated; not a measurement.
{"material": "amorphous Co₇₃B₂₂Sc₅", "nominal_atomic_percent": {"B": 22.0, "Co": 73.0, "Sc": 5.0}, "how_its_cells_were_made": "The learned potential PET-OMat-S 1.0 cooled 4 melts of about 100 atoms (starting temperature 2400 to 2600 K) at 67 to 72 K/ps, with its pressure corrected to DFT's, to 45% of their starting temperature, and then to 300 K in a few ps. VASP, in r²SCAN at one k-point, with collinear spin from a ferromagnetic start, then relaxed each glass's atoms and volume at 0 K. So fast a quench leaves more disorder than a real glass has, and the composition may really crystallise or unmix.", "cell": "Number 3 of 4. One cell's values scatter about the glass's.", "atoms_in_the_cell": {"B": 22, "Co": 73, "Sc": 5}, "structure": {"method": "A learned potential's quench, relaxed in r²SCAN by VASP.", "cubic_cell_side_angstrom": 10.063, "positions_angstrom": {"B": [[2.89, 6.12, 3.57], [8.94, 7.01, 4.53], [7.47, 4.5, 5.7], [8.46, 2.17, 2.9], [2.08, 2.16, 2.98], [3.91, 6.18, 9.79], [3.74, 6.49, 5.15], [1.15, 9.78, 4.57], [3.17, 7.33, 0.87], [6.63, 6.48, 2.26], [1.86, 2.09, 9.42], [9.67, 8.64, 9.45], [0.16, 4.07, 4.45], [6.28, 9.82, 4.38], [4.52, 9.42, 4.28], [5.22, 8.17, 7.21], [4.43, 3.46, 1.14], [8.13, 1.24, 6.66], [3.36, 5.83, 8.19], [7.14, 0.8, 8.04], [4.46, 0.35, 9.46], [4.7, 3.32, 6.18]], "Co": [[6.59, 9.91, 6.32], [0.3, 0.51, 9.34], [3.83, 8.7, 2.28], [1.68, 9.55, 2.59], [0.18, 8.04, 6.06], [4.05, 9.7, 6.49], [1.88, 6.53, 9.55], [5.63, 9.5, 0.83], [1.79, 0.09, 6.43], [8.34, 7.47, 2.52], [3.84, 8.37, 9.25], [7.17, 6.01, 4.19], [5.49, 4.74, 0.08], [8.8, 1.75, 0.99], [6.07, 3.46, 4.56], [5.31, 6.56, 8.39], [5.17, 7.06, 1.0], [6.6, 2.57, 2.4], [0.69, 1.95, 7.52], [1.97, 4.26, 3.45], [9.54, 6.84, 8.44], [2.97, 2.4, 7.25], [5.3, 7.89, 5.25], [5.72, 4.68, 2.42], [6.21, 8.39, 2.93], [9.01, 3.02, 6.15], [0.23, 8.2, 3.67], [2.73, 8.29, 4.55], [7.5, 0.18, 2.26], [9.58, 9.26, 1.36], [9.91, 7.02, 0.84], [5.66, 5.28, 6.18], [6.64, 2.66, 6.73], [5.95, 9.36, 8.57], [3.48, 0.82, 1.21], [1.29, 8.52, 8.11], [0.92, 2.03, 4.75], [1.08, 1.18, 1.27], [0.97, 4.99, 1.08], [3.86, 2.42, 9.54], [9.27, 5.45, 5.75], [0.18, 3.06, 2.56], [8.8, 9.42, 7.71], [9.66, 0.6, 3.27], [8.3, 3.85, 3.94], [3.07, 2.77, 5.05], [1.75, 7.1, 2.28], [4.79, 6.67, 3.33], [1.33, 6.12, 7.26], [8.09, 8.93, 4.47], [8.61, 2.11, 8.51], [5.01, 1.39, 7.69], [4.11, 2.69, 2.93], [3.4, 5.34, 1.67], [1.74, 8.85, 0.38], [7.97, 10.04, 9.86], [1.21, 3.93, 6.19], [5.04, 1.4, 5.15], [7.57, 1.41, 4.59], [2.39, 3.12, 1.2], [3.25, 4.92, 6.44], [9.87, 5.68, 3.19], [2.65, 0.41, 8.65], [9.96, 4.43, 8.11], [9.59, 0.36, 5.67], [2.2, 4.14, 8.81], [2.99, 0.65, 4.05], [3.33, 7.41, 6.91], [4.18, 4.66, 4.26], [1.45, 6.23, 4.93], [0.21, 3.12, 9.95], [4.75, 4.03, 8.1], [5.26, 0.67, 2.82]], "Sc": [[6.3, 2.05, 10.0], [7.45, 4.63, 8.19], [7.52, 7.32, 6.65], [7.39, 7.53, 9.97], [8.25, 4.61, 1.33]]}}, "density": {"method": "The volume that VASP's r²SCAN gave after the learned potential's quench.", "known_error": "Against 31 measured amorphous metals it was 3% high on average, and its root-mean-square error in a change was 9%.", "g_per_cm3": 7.76}}